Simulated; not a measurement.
{"formula": "LaSb5O12", "space_group": "R-3m", "property": "electric field gradients and quadrupole couplings", "method": {"name": "r²SCAN", "program": "dft", "known_error": "In our tests on 74 crystals, 83 quadrupole couplings of various elements lay typically 10% from the measured ones, and within 25% four times in five, though small ones can be far off."}, "notes": ["The gradients are for atoms at rest. Vzz is the tensor's principal value of largest size. A coupling is the size of eQVzz/h, for the isotope's tabulated quadrupole moment Q (Stone, IAEA, INDC(NDS)-0833, 2021). A site's number counts its element's sites in the structure's order.", "Spin–orbit coupling is left out, which can move the gradients at and beside Sb. In our tests it moved some heavy elements' by next to nothing, and Bi's in Bi₂Se₃ by over half.", "The remaining notes are on the crystal's structure and ground state.", "The gap in r²SCAN is typically 20 to 30% too narrow, by our tests."], "structure": {"cell": {"a": 7.307, "c": 16.551}, "sites": [["La", "3a", 0, 0, 0], ["Sb", "6c", 0, 0, 0.3476], ["Sb", "9d", 0.5, 0, 0.5], ["O", "18h", 0.1247, 0.8753, 0.1338], ["O", "18h", 0.1317, 0.8683, 0.7167]], "relaxed_in": "r²SCAN", "starting_structure": "a measured one from the Crystallography Open Database"}, "values": {"sites": {"La": {"Vzz_1e21_V_per_m2": 0.4, "asymmetry": 0.0, "isotope": "139La", "quadrupole_coupling_size_MHz": 1.97, "highest_NQR_line_MHz": 0.422}, "Sb1": {"Vzz_1e21_V_per_m2": -38.6, "asymmetry": 0.0, "Vzz_axis": "along c", "isotope": "121Sb", "quadrupole_coupling_size_MHz": 507, "highest_NQR_line_MHz": 152}, "Sb2": {"Vzz_1e21_V_per_m2": -4.45, "asymmetry": 0.09, "Vzz_axis": "at 44° to its shortest bond (to O)", "isotope": "121Sb", "quadrupole_coupling_size_MHz": 58.4, "highest_NQR_line_MHz": 17.5}, "O1": {"Vzz_1e21_V_per_m2": 11.0, "asymmetry": 0.45, "isotope": "17O", "quadrupole_coupling_size_MHz": 6.79, "highest_NQR_line_MHz": 1.96}, "O2": {"Vzz_1e21_V_per_m2": 10.5, "asymmetry": 0.6, "isotope": "17O", "quadrupole_coupling_size_MHz": 6.5, "highest_NQR_line_MHz": 1.84}}}, "ground_state": {"method": "r²SCAN", "program": "dft", "energy_above_hull_meV_per_atom": 0, "magnetic_order": "none"}, "notes_on_the_results": {"notes": ["By Löwdin's projections, Sb1's p orbital along the axis of Vzz holds 0.84 electrons, and the two across it 0.48 each on average; Sb2's p orbital along the axis of Vzz holds 0.60 electrons, and the two across it 0.58 each on average. These counts move charge from anions to cations, so they compare only between sites with like neighbours, and to about 0.03 electron. They can explain a change of tens of percent in a gradient, but no smaller one."]}, "run_times": {"this_property": ["r²SCAN single point with electric field gradients (18 atoms, 175 k-points): 10 s on 4 vCPUs (AMD EPYC).", "r²SCAN single point (18 atoms, 175 k-points): 14 s on 4 vCPUs (AMD EPYC).", "Together these used 96 vCPU-seconds."]}}